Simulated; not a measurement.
{"title": "Selective deposition: the packing of a layer of SiMe₃(NMe₂) [(dimethylamino)trimethylsilane] on W(110), with half a layer of O in threefold hollows (2×1)", "series": [{"series": "Selective deposition: a layer of SiMe₃(NMe₂) [(dimethylamino)trimethylsilane] on each surface", "what_changes": "the surface"}, {"series": "Selective deposition: a layer of each inhibitor on W(110), with half a layer of O in threefold hollows (2×1)", "what_changes": "the inhibitor"}], "layer": "a layer of SiC₃H₉ and C₂H₆N from SiMe₃(NMe₂), held by Si–O bonds", "equation": "SiMe₃(NMe₂) → SiC₃H₉* + C₂H₆N*", "notation": "A star marks what is bound to the surface. The bonds to the face that are named or listed are only those of each molecule's largest fragment.", "method": {"slab": "The slab was cut from the bulk crystal, with 4 atomic layers. The lowest 2 are held at the bulk's places. Its pattern was then repeated in a wider cell. For this record DFT relaxed all but the 48 held atoms of the slab's 108 (W₉₆O₁₂), in a periodic cell of 13.78 by 12.94 Å at 108° (1.70 nm²) that is 25 Å high.", "dft": "Plane-wave PAW DFT, with a cutoff of 540 eV (around which the plane waves fade out), a 2×2 mesh of k-points shifted from Γ by 0.5 and 0.5 of a step, Gaussian smearing of 0.2 eV and a dipole correction. Each gas is one molecule in a box, at the same cutoff. Structures were converged on r²SCAN+rVV10's own forces, nearly always to 0.04 eV/Å, and to 0.1 unless a doubt says otherwise, by our optimiser, in which a learned potential only chooses the next point. Each energy is then a single point with a search for lower electronic states, magnetic ones included. The values in optB88-vdW, rev-vdW-DF2 and RPBE are such single points on r²SCAN+rVV10's structures, and not those methods' own minima or saddles. RPBE has no dispersion term, so can put a state that dispersion binds, as it does a large adsorbed molecule, far too high.", "form": "Its form is the product of a first reaction on the clean face: scission of its Si–NMe₂ bond. Our rule on r²SCAN+rVV10's rates picked it as the likeliest to last, of the forms that were calculated.", "search": "Molecules were added one at a time, from 261 starts in all, which the potential PET-MAD (PET-MAD-S 1.6, learned from r²SCAN without spin), with D3(BJ) added, relaxed and ranked. In that search each took the lowest site that was left, and the earlier ones kept theirs, though DFT may have preferred other sites at each coverage. The best were also annealed from 450 K with a second learned potential. At each listed coverage DFT took a few steps from the best few of each search, and relaxed the lowest. A lower packing may exist."}, "known_errors": ["This method's transition states missed our check against measurements: r²SCAN+rVV10 put 18 of 19, mostly of small molecules on silicon and metals, lower against the gas than experiments do, and was off by 0.38 eV on average (76% of their mean size, or 3.7 decades in a rate at 250 °C), and rev-vdW-DF2 by 0.30 eV (59%). A second check judged r²SCAN+rVV10's mean errors by pass marks that we fixed beforehand. Its measurements are mostly of small molecules, and its desorptions mostly of weakly bound ones, near 200 K. The 55 free-energy barriers to desorption from metals were 22% off, mostly too high, which passes, but is no better than guessing one value for all (rev-vdW-DF2 was 30% off, mostly too low, and misses). Without Au and Ag r²SCAN+rVV10's error is 32%, which would miss. The 31 on bare oxides and graphite were 18% off, which passes (rev-vdW-DF2 was 29% off, and misses). The 20 prefactors of desorption were 1.5 decades off, mostly too high, which only just passes, but is no better than guessing one value for all. The 16 free-energy barriers to a first reaction on metals were 26% off, mostly too low, which misses (rev-vdW-DF2 was 26% off, mostly too low, and misses). The 14 free-energy barriers to a layer's decomposition on metals were 51% off, mostly too high, which misses, and is no better than guessing one value for all (rev-vdW-DF2 was 50% off, and misses). The worst was four times too high, in a perfect layer that left its fragments no free site, and 3 more layers gave no value. The 10 chances that a precursor reacts at a collision were 4.2 decades off, too high in 8, which misses, and is no better than guessing one value for all (rev-vdW-DF2 was 4.0 decades off, too high in 8, and misses). About half of those references are our estimates from the dose that saturates a face, whereas the calculation is for its best site. The 12 chances that H₂ or CH₄ reacts at a collision with a metal were 1.6 decades off, too high in 12, which passes (rev-vdW-DF2 was 1.0 decades off, too high in 10, and passes). The 43 full layers' densities were 27% off, which misses. On metals the outcome was right for 42 of 43 molecules that react on heating, and 18 of 27 that leave whole, which misses. Another 5 of its slowest cases hadn't ended. No rate was checked for a precursor of Mo, Ru or Hf, on a native oxide, or for any precursor on a layer.", "Of 30 random early layers that were searched again, twice as hard and from another seed, 28 (nine on conductors) were compared in r²SCAN+rVV10, as the other two had since been given another form. The full layer's count changed in 10 (36%), by one molecule in seven and by two in three, so its density is rough. At the same coverage the mean energy of adding moved by 0.05 eV on average (4% of its mean size), either way. The first molecule's moved by over 0.1 eV in five, and by 0.69 eV (32%) at most.", "Every molecule takes one form, that of the first on the clean face, and counts only if it lies about as close to the face as that. Later reactions, such as further bonds to the face or cross-links, are left out, as are the barriers to adding each molecule. The cell holds a whole number of molecules, so the density comes in steps of 0.59 per nm². A real layer has disorder and gaps that so small a cell can't show.", "Energies are electronic ones, extrapolated to no smearing, with no zero-point, thermal or entropy terms and no spin–orbit coupling. They hold for this slab and coverage, and the slab's size wasn't varied for this case.", "These are calculated steps on ideal slabs, and no forecast of whether or where a film grows, even where the methods agree. A rule that we built on such steps called 22 of 50 published cases of selective deposition rightly (44%), where always saying “no selectivity” gets 25."], "doubts": ["Some of these results are doubtful; see the notes after them."], "coverages": {"about": "An energy of adding is the equation's, for each molecule that was added since the row before, and is negative where that is favourable. Heights are those of each molecule's top atom above the clean face's four highest heavy atoms. The hidden share and the widest opening (a circle's diameter) are of the molecules' van der Waals spheres, seen from straight above. The spacing is the mean distance to the nearest molecule's foot. Charges are Bader's, for each molecule's largest fragment. All but the energies are r²SCAN+rVV10's.", "in_order": [{"molecules": 0, "per_nm2": 0.0, "dipole_e_Å": 0.0, "work_function_eV": 5.12}, {"molecules": 1, "per_nm2": 0.6, "energy_of_adding_eV": {"r²SCAN+rVV10": -1.96, "rev-vdW-DF2": -1.7, "optB88-vdW": -1.84, "RPBE": 0.16}, "bonds_to_the_face": {"Si–O": {"for_each_molecule": 1.0, "mean_Å": 1.73}}, "heights_Å": [3.8], "spacing_Å": 12.9, "hidden_share": 0.32, "widest_opening_Å": 8.6, "charge_e": 0.85, "dipole_e_Å": 0.87, "work_function_eV": 4.18}, {"molecules": 2, "per_nm2": 1.2, "is": "the full layer", "bonds_to_the_face": {"Si–O": {"for_each_molecule": 1.0, "mean_Å": 1.71}}, "heights_Å": [3.7, 3.8], "spacing_Å": 6.5, "hidden_share": 0.63, "widest_opening_Å": 3.4, "charge_e": 0.84, "dipole_e_Å": 1.38, "work_function_eV": 3.63}, {"molecules": 3, "per_nm2": 1.8, "is": "one more than the full layer", "bonds_to_the_face": {"Si–O": {"for_each_molecule": 1.0, "mean_Å": 1.71}}, "heights_Å": [3.8, 3.8, 4.1], "spacing_Å": 5.3, "hidden_share": 0.88, "widest_opening_Å": 1.8, "charge_e": 0.83, "dipole_e_Å": 1.67, "work_function_eV": 3.32}]}, "full_layer": {"criterion": "By our own criterion the layer is full once further molecules would each gain over 0.8 eV less than the first, on average. That includes 0.3 eV, as its first molecule lies deeper than in the separate calculation on the clean face. The rest is the least limit that we use.", "molecules": 2, "per_nm2": 1.2, "count_by_each_method_among_the_listed_coverages": {"r²SCAN+rVV10": 2, "rev-vdW-DF2": 2, "optB88-vdW": 2, "RPBE": 2}}, "values": [{"quantity": "the energy of adding the first molecule", "eV": {"r²SCAN+rVV10": -1.96, "rev-vdW-DF2": -1.7, "optB88-vdW": -1.84, "RPBE": 0.16}, "agreement": "The slab's 3 methods with dispersion agree on the sign, and span 0.26 eV, or 13% of r²SCAN+rVV10's value. RPBE, without dispersion, has the opposite sign to r²SCAN+rVV10."}, {"quantity": "the mean energy of adding a molecule, up to the full layer", "eV": {"r²SCAN+rVV10": -1.83, "rev-vdW-DF2": -1.57, "optB88-vdW": -1.73, "RPBE": 0.43}, "agreement": "The slab's 3 methods with dispersion agree on the sign, and span 0.26 eV, or 14% of r²SCAN+rVV10's value. RPBE, without dispersion, has the opposite sign to r²SCAN+rVV10."}], "notes": ["On a 3×3 mesh of k-points, r²SCAN+rVV10 moves the first molecule's energy by -0.07 eV (4%).", "On a 3×3 mesh of k-points, r²SCAN+rVV10 moves the full layer's mean energy by -0.05 eV (3%)."], "structure": {"about": "The full layer as r²SCAN+rVV10 relaxed it, in Å, without the hydrogens on carbon. The vacuum lies along +z.", "cell_in_the_plane": [[13.78, 0.0], [-3.99, 12.31]], "molecules": ["Si 2.56 7.50 15.82; C 1.92 5.87 16.44; C 4.35 7.76 16.28; C 1.53 8.88 16.51; C -2.87 9.01 15.52; N -3.47 9.92 14.53; C -4.00 11.03 15.33", "Si 8.33 1.43 15.82; C 7.75 -0.18 16.55; C 10.16 1.62 16.13; C 7.49 2.92 16.55; C 4.30 0.77 15.56; N 3.80 1.71 14.55; C 3.26 2.83 15.32"], "atoms_of_the_face_that_they_are_bonded_to": "W -2.28 10.26 12.76; W 5.01 2.05 12.80; W 9.11 9.21 12.80; W 2.60 1.02 12.78; O 2.45 7.48 14.11; O 7.98 1.39 14.15"}, "notes_on_the_results": {"doubts": ["Its first molecule's energy is -1.96 eV in r²SCAN+rVV10, where the separate calculation of its reactions on the clean face gave -1.52, at another site or in another pose or cell."]}, "run_times": ["search for a layer's packing with the learned potential PET-MAD and D3(BJ), 4 runs (130 to 196 atoms): 278 to 744 s each on 32 vCPUs (AMD EPYC).", "r²SCAN+rVV10 relaxation, with the learned potential PET-MAD choosing the steps, 3 runs (108 to 130 atoms): 110 to 370 s each on 16 vCPUs (AMD EPYC, Intel Xeon).", "r²SCAN+rVV10 single point, with a search for lower electronic states, 6 runs (108 to 174 atoms): 819 to 2,592 s each on 16 vCPUs (AMD EPYC, Intel Xeon).", "anneals by molecular dynamics, and relaxations with a learned potential, and not DFT, 3 runs (130 to 174 atoms): 168 to 184 s each on one shared H100.", "r²SCAN+rVV10 start of a relaxation, with the learned potential PET-MAD choosing the steps, 15 runs (130 to 174 atoms): 168 to 1,407 s each on 16 vCPUs (AMD EPYC, Intel Xeon).", "r²SCAN+rVV10 relaxation of a molecule in the DFT code, with the learned potential PET-MAD choosing the steps (22 atoms): 44 s on 8 vCPUs (AMD EPYC).", "r²SCAN+rVV10 single point of a molecule in the DFT code, with a search for lower electronic states (22 atoms): 49 s on 8 vCPUs (AMD EPYC).", "search for a layer's weakest molecule with the learned potential PET-MAD and D3(BJ) (152 atoms): 37 s on 16 vCPUs (Intel Xeon).", "rev-vdW-DF2 single point, with a search for lower electronic states, 5 runs (108 to 174 atoms): 394 to 858 s each on 16 vCPUs (AMD EPYC, Intel Xeon).", "optB88-vdW single point, with a search for lower electronic states, 5 runs (108 to 174 atoms): 396 to 589 s each on 16 vCPUs (AMD EPYC).", "RPBE single point, with a search for lower electronic states, 5 runs (108 to 174 atoms): 326 to 652 s each on 16 vCPUs (AMD EPYC, Intel Xeon).", "rev-vdW-DF2 single point of a molecule in the DFT code, with a search for lower electronic states (22 atoms): 26 s on 8 vCPUs (AMD EPYC).", "optB88-vdW single point of a molecule in the DFT code, with a search for lower electronic states (22 atoms): 25 s on 8 vCPUs (AMD EPYC).", "RPBE single point of a molecule in the DFT code, with a search for lower electronic states (22 atoms): 50 s on 8 vCPUs (Intel Xeon).", "r²SCAN+rVV10 single point, with a search for lower electronic states, 3 runs (108 to 152 atoms): 789 to 1,957 s each on 32 vCPUs (AMD EPYC, Intel Xeon)."]}